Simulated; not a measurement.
{"formula": "GdCu2In", "space_group": "Fm-3m", "property": "magnetic ground state among collinear orders", "method": {"name": "r²SCAN", "program": "dft", "known_error": "On compounds whose moments are Gd's in our tests, it told rightly whether a magnet has a net moment or is an antiferromagnet in 74 of 88, and gave a net moment to 14 of the 68 antiferromagnets. Its competing phases and elements may have used one too. Put on one zero, their energies agreed within 0.13 meV per atom in nine of ten, but about one magnetic run in fifty ended in another state."}, "notes": ["The moments are spins alone, and a site's is that within a sphere whose radius is about 0.4 of its atom's shortest bond.", "r²SCAN can choose the wrong magnetic order in a metal."], "caution": "Some of these results are doubtful; see the notes after them.", "values": {"magnetic_order": "antiferromagnetic", "kind_of_order_is_decided_in_this_method": true, "net_moment_μB_per_formula_unit": 0.0, "site_moments_μB": {"Gd": [7.08, -7.08]}, "list_of_orders": [{"order": "the ground state's order (spins opposed in 2/3 of the Gd–Gd pairs at 4.69 Å and 1/3 at 6.64 Å)", "energy_meV_per_magnetic_atom": -11.3}, {"order": "spins opposed in half of the Gd–Gd pairs at 4.69 Å and all at 6.64 Å", "energy_meV_per_magnetic_atom": -10.6}, {"order": "spins opposed in 2/3 of the Gd–Gd pairs at 4.69 Å and none at 6.64 Å", "energy_meV_per_magnetic_atom": -8.1}, {"order": "parallel spins", "energy_meV_per_magnetic_atom": 0}]}, "structure": {"cell": {"a": 6.635}, "sites": [["Gd", "4a", 0, 0, 0], ["Cu", "8c", 0.25, 0.25, 0.25], ["In", "4b", 0.5, 0.5, 0.5]], "relaxed_in": "r²SCAN", "starting_structure": "a measured one from the Crystallography Open Database"}, "measured": ["The measured magnetic order is antiferromagnetic, by neutron diffraction (Rotter et al., Physica B: Condensed Matter, 2004).", "A real order can be non-collinear, or repeat over a longer distance than any of the few arrangements that are calculated."], "ground_state": {"method": "r²SCAN", "program": "dft", "energy_above_hull_meV_per_atom": 41}, "notes_on_the_results": {"notes": ["By their coarse meshes of k-points, the list's energies can be several meV off.", "Spins are opposed in 2/3 of the Gd–Gd pairs at 4.69 Å and in 1/3 at 6.64 Å.", "This is the lowest state found from four collinear starts. The list's distances and energies, per Gd, are from rougher runs with fewer k-points, on the structure relaxed from parallel spins. With the full k-points, and relaxed only where that promised a gain, this state lies 15.0 meV per Gd below parallel spins. Relaxing this order promised next to no gain, so its structure is the one to which the parallel start relaxed."]}}